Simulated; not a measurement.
{"formula": "Rb2KRhF6", "space_group": "Fm-3m", "property": "relaxed structure and formation energy", "method": {"name": "r²SCAN", "program": "dft", "known_error": "On oxides and halides in our tests, it missed measured formation enthalpies by 0.07 eV per atom and volumes by 1% on average. Its competing phases and elements may have used one too. Put on one zero, their energies agreed within 0.13 meV per atom in nine of ten, but about one magnetic run in fifty ended in another state."}, "notes": ["A learned potential took the relaxation's first steps, and DFT finished it. No distortion of lower symmetry was looked for, except any that an order of spins or orbitals brings, so the crystal may be unstable against one.", "The hull is built from a list of measured and predicted phases of these elements, in the same method. Most of those were relaxed by a learned potential and then loosely by DFT, which in a few left the potential's cell as it was.", "In our tests the cohesive energies of 22 transition metals missed by 0.4 eV per atom on average, and a compound carries its elements' errors in proportion.", "The formation energy is relative to bcc Rb, bcc K, fcc Rh and F₂ molecules.", "In our tests on compounds of Rh, Ir, Pd, Pt or Au with oxygen or a halogen, the gap in r²SCAN was typically 30 to 50% narrower than HSE06's, which may itself be too wide."], "structure": {"cell": {"a": 8.902}, "sites": [["Rb", "8c", 0.25, 0.25, 0.25], ["K", "4a", 0, 0, 0], ["Rh", "4b", 0.5, 0.5, 0.5], ["F", "24e", 0.2776, 0, 0]], "relaxed_in": "r²SCAN", "before_relaxation": {"source": "a measured one from the Crystallography Open Database", "space_group": "Fm-3m", "cell": {"a": 8.876}, "sites": [["Rb", "8c", 0.25, 0.25, 0.25], ["K", "4a", 0, 0, 0], ["Rh", "4b", 0.5, 0.5, 0.5], ["F", "24e", 0.276, 0, 0]]}}, "values": {"formation_energy_eV_per_atom": -2.629, "energy_above_hull_meV_per_atom": 0, "cohesive_energy_eV_per_atom": 3.94, "band_gap_eV": 2.82, "gap_is_direct": true, "least_direct_gap_eV": 2.82, "density_g_per_cm3": 4.02, "volume_Å3_per_atom": 17.64, "magnetic_order": "none", "dimensions_of_bonding": 3, "is_polar": false, "nearest_neighbours_Å": {"Rh–F": 1.98, "K–F": 2.47, "Rb–F": 3.16}, "neighbours": {"Rb": "12 F at 3.16 Å [RbF₁₂ cuboctahedron]", "K": "6 F at 2.47 Å [KF₆ octahedron]", "Rh": "6 F at 1.98 Å [RhF₆ octahedron]", "F": "1 Rh at 1.98 Å, 1 K at 2.47 Å and 4 Rb at 3.16 Å"}, "shortest_distances_of_other_pairs_Å": {"Rb–K": 3.85, "Rb–Rh": 3.85}, "lowest_mixture_of_other_formulas": [{"formula": "Rb3RhF6", "space_group": "P2_1/c", "share_of_atoms": 0.667, "formation_energy_eV_per_atom": -2.605, "structure_is_from": "Alexandria"}, {"formula": "K3RhF6", "space_group": "P2_1/c", "share_of_atoms": 0.333, "formation_energy_eV_per_atom": -2.639, "structure_is_by_analogy": true}], "energy_above_that_mixture_meV_per_atom": -13}, "measured": ["Measured at an unlisted temperature: a = 8.876 Å (Wilhelm and Hoppe, Zeitschrift für anorganische und allgemeine Chemie 414, 91, 1975; COD 1539954). The relaxed volume is 0.9% larger. In the measured cell, the relaxed fractional coordinates put every atom within 0.02 Å of its measured place.", "Measured: density 4.01 g/cm³ (elpasolite, powder).", "Measured: volume 17.48 Å³/atom (diffraction)."], "notes_on_the_results": {"notes": ["Another structure of this formula, one built by analogy with a form of Rb₂KInF₆, in space group P2_1/c, lies 3 meV per atom below the crystal, which counts as a tie, and has nearly the same volume.", "The relaxed crystal is itself among the listed phases, one from the Materials Project, and the Materials Project or the COD lists a sample in its space group.", "No moments survive from a start with parallel spins.", "The band gap is direct, at X."]}, "run_times": {"relaxation_and_ground_state": ["r²SCAN single point, 2 runs (10 atoms): 5 s (6×6×6 k-mesh) and 6 s (4×4×4 k-mesh, spin-polarised) on 4 vCPUs (AMD EPYC).", "r²SCAN relaxation (10 atoms, 4×4×4 k-mesh, 5 steps): 6 s on 4 vCPUs (AMD EPYC).", "r²SCAN single point with band energies, 3 runs (10 atoms, 4×4×4 k-mesh): from 5 s (bands at 15 k-points) to 8 s (bands at 32 k-points) on 4 vCPUs (AMD EPYC), summing to 19 s.", "Together these used 2.4 vCPU-minutes."]}}